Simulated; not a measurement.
{"formula": "ScZn4Ga", "space_group": "P6/mmm", "property": "electric field gradients and quadrupole couplings", "method": {"name": "r²SCAN", "program": "dft", "known_error": "In our tests on 74 crystals, 83 quadrupole couplings of various elements lay typically 10% from the measured ones, and within 25% four times in five, though small ones can be far off."}, "notes": ["The gradients are for atoms at rest. Vzz is the tensor's principal value of largest size. A coupling is the size of eQVzz/h, for the isotope's tabulated quadrupole moment Q (Stone, IAEA, INDC(NDS)-0833, 2021)."], "caution": "Some of these results are doubtful; see the notes after them.", "values": {"sites": {"Sc": {"Vzz_1e21_V_per_m2": -0.82, "asymmetry": 0.0, "isotope": "45Sc", "quadrupole_coupling_size_MHz": 4.37, "highest_NQR_line_MHz": 0.936}, "Zn": {"Vzz_1e21_V_per_m2": 5.85, "asymmetry": 0.0, "isotope": "67Zn", "quadrupole_coupling_size_MHz": 17.3, "highest_NQR_line_MHz": 5.18}, "Ga": {"Vzz_1e21_V_per_m2": -7.1, "asymmetry": 0.0, "Vzz_axis": "along c (towards a neighbouring Sc)", "isotope": "69Ga", "quadrupole_coupling_size_MHz": 29.4, "highest_NQR_line_MHz": 14.7}}}, "structure": {"cell": {"a": 4.368, "c": 5.808}, "sites": [["Sc", "1a", 0, 0, 0], ["Zn", "4h", "1/3", "2/3", 0.2398], ["Ga", "1b", 0, 0, 0.5]], "relaxed_in": "r²SCAN", "starting_structure": "a calculated one from the Alexandria database"}, "ground_state": {"method": "r²SCAN", "program": "dft", "energy_above_hull_meV_per_atom": 98, "magnetic_order": "none"}, "notes_on_the_results": {"notes": ["By Löwdin's projections, Ga's p orbital along the axis of Vzz holds 1.15 electrons, and the two across it 1.03 each on average. These counts move charge from anions to cations, so they compare only between sites with like neighbours, and to about 0.03 electron. In our tests an imbalance of under 0.2 electron followed the gradient poorly.", "At Sc and Zn, a coarser mesh of k-points may change the gradient by up to a quarter, or by 0.04 × 10²¹ V/m² where it is small."]}, "run_times": {"this_property": ["r²SCAN single point with electric field gradients, 2 runs (6 atoms): 15 s (2,475 k-points) and 30 s (5,054 k-points) on 4 vCPUs (AMD EPYC).", "r²SCAN single point (6 atoms, 1,089 k-points): 11 s on 4 vCPUs (AMD EPYC).", "Together these used 3.7 vCPU-minutes."]}}